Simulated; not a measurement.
{"formula": "PdSnSe4", "space_group": "C2/m", "property": "band gap", "method": {"name": "HSE06, without phonons or spin–orbit coupling, but for the values that name the coupling", "program": "dft", "known_error": "In our tests on nine compounds of Pd, Pt or Ir without moments, none an oxide, fluoride or chloride, HSE06 missed the measured gap by 0.3 eV on average, either way."}, "notes": ["HSE06's band edges were sought on its k-mesh, at points where the ground state's bands lie at or near their edges, and where its own levels pointed to a narrower gap. So a place that symmetry doesn't fix is usually taken from those bands, and is only rough.", "The change that spin–orbit coupling makes to the gap is from HSE06 made self-consistent with it.", "Coordinates of k are in the reciprocal axes of the conventional cell."], "values": {"band_gap_eV": 0.38, "gap_type": "indirect", "valence_top_at": "Γ", "conduction_bottom_at": "near k = (0.75, 0.25, 0.15)", "least_direct_gap_eV": 0.91, "least_direct_gap_at": "Γ", "band_gap_with_spin_orbit_eV": 0.32, "least_direct_gap_with_spin_orbit_eV": 0.84}, "structure": {"cell": {"a": 11.631, "b": 3.782, "c": 6.48, "beta": 100.63}, "sites": [["Pd", "2a", 0, 0, 0], ["Sn", "2d", 0, 0.5, 0.5], ["Se", "4i", 0.1317, 0, 0.3571], ["Se", "4i", 0.3784, 0, 0.1062]], "relaxed_in": "r²SCAN+rVV10", "starting_structure": "a calculated one from the Open Quantum Materials Database"}, "ground_state": {"method": "r²SCAN+rVV10", "program": "dft", "energy_above_hull_meV_per_atom": 0, "band_gap_eV": 0.13, "band_gap_with_spin_orbit_eV": 0.08, "magnetic_order": "none"}, "notes_on_the_results": {"notes": ["The remaining notes are on the crystal's structure and ground state.", "The crystal's relaxation began in space group P-1 with 6 atoms in the primitive cell, and ended within 0.03 Å of the higher symmetry of space group C2/m."]}, "run_times": {"this_property": ["HSE06 single point with band energies, 5 runs (6 atoms): from 12 s (30 k-points, bands at 1 k-point) to 31 s (112 k-points, bands at 15 k-points) on 16 vCPUs (AMD EPYC), summing to 2.0 min.", "HSE06 single point (6 atoms, 112 k-points): 88 s on 16 vCPUs (AMD EPYC).", "HSE06+SOC single point with band energies (6 atoms, 30 k-points, bands at 1 k-point): 52 s on 16 vCPUs (AMD EPYC).", "Together these used 70 vCPU-minutes."]}}